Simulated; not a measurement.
{"what": "Modifying a surface, as before an etch: added Br, on bare Ge(100), with buckled dimers (p(2×2))", "coverage": "4 Br atoms in the cell, which is 3.1 per nm², or 1/2 for each (1×1) cell of the unreconstructed face", "series": "The coverage changes, through 2, 4, 6, 8, 10, 12 and 16 in the cell.", "method": "Plane-wave PAW DFT in our DFT code, with a smooth cutoff centred on 570 eV, a Γ-centred 3×3 mesh, a dipole correction, and Gaussian smearing of 0.02 eV, extrapolated to zero. Slabs and gases were relaxed in r²SCAN+rVV10. RPBE, rev-vdW-DF2 and HSE06 are single points on the r²SCAN+rVV10 structures and lattice, and of those only rev-vdW-DF2 has dispersion. The cell keeps the untreated lattice, so a modified layer can be strained. Energies have no zero-point, thermal or spin–orbit terms, and none is a barrier. Each slab's energy had a search for lower electronic states, spin-polarised ones included (a lighter one in HSE06). Each gas is the lowest of a few shapes, in each functional's own lowest spin, which needn't be the measured ground state.", "starting_surface": "Ge₅₆H₁₆, over 128.0 Å². The slab was cut from the bulk crystal, with 7 atomic layers and an H-capped back. The lowest 2 layers and their H are held. The p(2×2) buckling stands in for the real face's closely related c(4×2).", "search": "Basin hopping with short anneals, on the learned potentials PET-MAD-XS and PET-MAD-S (1.6), which have no spin, tried 5,613 structures, with the added atoms on the surface, in its bonds and beneath it. The lowest structures on like materials and with other added elements were also tried here, first on a learned potential. The surface's own atoms could move, but none was added or lost. A structure didn't count if a molecule had come off, if two like added atoms had bonded, if one lay among the held atoms, or if it stood over 6 Å above the starting top. DFT calculated 16 of them and relaxed 10, with PET-MAD-S choosing the optimiser's steps. The lowest in this cell needn't be the real surface's form, nor one that it can reach.", "known_errors": "This kind's check against measurements passed for structures, and missed for energies and levels. In r²SCAN+rVV10, 25 bond lengths of adatoms on metals, Si and Ge were off by a mean 1.3% (0.03 Å), and the commonest site was right in all 30 layers, though for I on Ni(100) the lowest structure was a rebuilt one, and not the measured overlayer. It overbound H, O, Cl and I on metals by a mean 12% of the bond to the free atom (0.41 eV in 14 cases, against a mark of 8%), and by 28% in the four with a halogen. On those 14, rev-vdW-DF2 erred by 12% and RPBE by 5%. They take the lowest calculated coverage, which can be below the measured one. In r²SCAN+rVV10, eight changes of a work function, ionisation energy or electron affinity were off by a mean 38% (0.51 eV, against a mark of 25%), and 11 of 12 measured signs were right. The largest error was 87% (2.6 eV), for O on diamond, where the search found a rebuilt layer that the real surface needn't have. No binding energy was checked on a semiconductor. Against nine measured enthalpies of reactions among main-group gases, the bare electronic energies were off by a mean 2% (0.16 eV) in r²SCAN+rVV10, 8% in RPBE, 5% in rev-vdW-DF2 and 2% in HSE06. Against four of tungsten's fluorides, which also lack spin–orbit coupling, r²SCAN+rVV10 overbound by a mean 7% (0.9 eV). Removal energies haven't been checked against measurements, and aren't etch rates. They can jump by several eV between coverages, with how well the hole heals. Of about 1,600 whose remaining atoms another calculation also reached, a fifth were over 10% lower with the rest in its lowest known form. RPBE's removal energies can be far below the others'. In one test each on Si, TiN and HfO₂, relaxing the slabs in RPBE at its own volume raised them by 1, 5 and 19% (up to 0.65 eV), which closed under a fifth of that difference. A second search, twice as hard and from another seed, ended over 0.05 eV a cell above or below the first in 3 of 78 plain overlayers, and in 33 of 76 rebuilt layers. Those 33 differed by a median 3% of the mean reaction energy (0.04 eV), and four by over 10%. On the same structures and one k-point, VASP differed from our DFT code by a mean 0.7% in both 173 reaction energies (0.01 eV) and 100 removal energies (0.03 eV).", "lowest_structure_in_r²SCAN+rVV10": "The added atoms lie on the surface, and break none of its back bonds.", "reaction_energies_eV (negative is downhill)": [{"reaction": "1/2 Br₂(g) → Br(surface)", "mean_from_the_starting_surface": {"r²SCAN+rVV10": -2.01, "RPBE": -1.52, "rev-vdW-DF2": -1.76, "HSE06": -1.82}, "methods_on_its_sign": "they agree", "mean_from_2_to_4_in_the_cell": {"r²SCAN+rVV10": -2.01, "RPBE": -1.49, "rev-vdW-DF2": -1.74, "HSE06": -1.8}}, {"reaction": "Br(g) → Br(surface)", "mean_from_the_starting_surface": {"r²SCAN+rVV10": -3.18, "RPBE": -2.63, "rev-vdW-DF2": -3.0, "HSE06": -2.96}, "methods_on_its_sign": "they agree"}, {"reaction": "HBr(g) → Br(surface) + 1/2 H₂(g)", "mean_from_the_starting_surface": {"r²SCAN+rVV10": -1.49, "RPBE": -1.04, "rev-vdW-DF2": -1.32, "HSE06": -1.28}, "methods_on_its_sign": "they agree"}], "taking_off_an_atom": {"about": "The energy to take one atom of the surface into the gas, alone or with ligands from within 5 Å. PET-MAD-S ranked up to 12 unlike atoms that have enough within that reach, mostly with only their own and the nearest others, and DFT relaxed what the easiest of those left behind. That had no further search, so each value is an upper bound on its reaction's energy in this cell. A lone atom was taken from a modified site. Bonds and moves are net changes, since a like atom can drop into the hole. Only these products were tried.", "from_this_surface": [{"leaves_as": "GeBr(g)", "its_unpaired_electrons_in_r²SCAN+rVV10": 1, "energy_eV": {"r²SCAN+rVV10": 4.47, "RPBE": 3.15, "rev-vdW-DF2": 3.67, "HSE06": 4.28}, "methods_on_the_sign": "they agree", "bonds_cut": {"Ge–Ge": 3}, "net_bonds_gained_by_the_rest": {"Ge–Br": 1}, "its_ligands": "It had 1 of its 1 ligand already.", "atoms_tried": 7, "largest_move_of_the_rest_Å": 2.66}, {"leaves_as": "GeBr₂(g)", "its_unpaired_electrons_in_r²SCAN+rVV10": 0, "energy_eV": {"r²SCAN+rVV10": 3.84, "RPBE": 2.11, "rev-vdW-DF2": 2.91, "HSE06": 3.34}, "methods_on_the_sign": "they agree", "bonds_cut": {"Ge–Ge": 3, "Ge–Br": 1}, "its_ligands": "It had 1 of its 2 ligands, and took 1 from other atoms.", "atoms_tried": 4, "largest_move_of_the_rest_Å": 0.45}], "from_the_starting_surface": [{"leaves_as": "Ge(g)", "its_unpaired_electrons_in_r²SCAN+rVV10": 2, "energy_eV": {"r²SCAN+rVV10": 5.17, "RPBE": 4.04, "rev-vdW-DF2": 4.58, "HSE06": 4.93}, "methods_on_the_sign": "they agree", "bonds_cut": {"Ge–Ge": 3}, "atoms_tried": 4, "largest_move_of_the_rest_Å": 0.74}]}, "the_modified_layer": {"about": "All in r²SCAN+rVV10, as means over each group. For the surface's own atoms, two numbers are the values before and after the modification. Bonds are judged by distance. A back bond joins two of the starting surface's atoms, other than H and terminal groups, and counts as broken once it's 25% longer or another atom has gone into it. ICOHP (more negative for a stronger covalent bond, and not a bond energy) and the bond order ICOBI come from our DFT code's own, still provisional projection, and compare only between bonds of the same elements. Bader's charges are left out where their basins are in doubt. Löwdin's depend on the projection, and show only trends.", "added_atoms": [{"atoms": "4 Br, bonded to 1 Ge", "height_over_those_Å": 2.17, "Bader_charge_e": -0.45, "Löwdin_charge_e": -0.17, "Br–Ge": {"length_Å": 2.322, "ICOHP_eV": -5.75, "ICOBI": 0.92}}], "lowest_and_highest_added_atom_over_the_starting_top_Å": [1.72, 1.72], "mean_distance_to_the_nearest_like_added_atom_Å": {"Br": 4.17}, "the_surface's_atoms": [{"atoms": "4 Ge, bonded to 1 Br of the added atoms", "rise_Å": -0.03, "Bader_charge_e": [0.07, 0.4], "change_of_Löwdin_charge_e": 0.18, "back_bonds_an_atom": {"before": 3.0, "kept": 3.0}, "kept_back_bonds": {"to": "Ge", "length_Å": [2.5, 2.48], "ICOHP_eV": [-4.86, -4.92], "ICOBI": [0.904, 0.833]}}], "broken_back_bonds_in_the_cell": 0}, "levels_eV": {"about": "The edges are the highest filled and lowest empty levels on the mesh, from the vacuum over the top face. The whole slab's are often states of its untreated back, so the upper half's take only levels with a third or more of their weight above about the starting slab's middle, and can jump by 1 eV or more as a level crosses that share. They are a thin slab's, which may be surface states, and aren't the bulk's ionisation energy or electron affinity.", "edges": {"r²SCAN+rVV10": {"before": {"whole_slab": [-4.97, -4.65], "upper_half": [-4.97, -4.65]}, "after": {"whole_slab": [-5.75, -5.02], "upper_half": [-5.75, -5.02]}}, "HSE06": {"before": {"whole_slab": [-5.07, -4.41], "upper_half": [-5.07, -4.41]}, "after": {"whole_slab": [-5.92, -4.83], "upper_half": [-5.92, -4.83]}}}, "rise_of_the_vacuum_level_over_the_held_atoms'_potential": {"r²SCAN+rVV10": 0.74, "RPBE": 0.75, "rev-vdW-DF2": 0.75, "HSE06": 0.81}}, "other_structures": {"others_that_r²SCAN+rVV10_relaxed_to_within_0.01_to_0.2_eV_a_cell": 0, "some_with_other_sites_or_bonds (which needn't be the next lowest)": [{"r²SCAN+rVV10_energy_above_this_one_eV_a_cell": 0.81, "added_atoms": "4 Br bonded to 1 Ge. Broken bonds of the surface's own: 2. New ones: 2."}]}, "structure": {"about": "Relaxed in r²SCAN+rVV10, in Cartesian Å, and without its 48 deepest atoms.", "cell": [[11.313, 0.0, 0.0], [0.0, 11.313, 0.0], [0.0, 0.0, 29.0]], "added": ["Br 8.61 2.86 13.40", "Br 2.70 2.80 13.40", "Br 5.64 5.78 13.39", "Br 5.68 11.19 13.39"], "others": ["Ge 8.86 8.07 11.72", "Ge 2.46 8.90 11.72", "Ge 7.94 3.39 11.24", "Ge 3.37 2.27 11.24", "Ge 6.18 5.20 11.21", "Ge 5.13 0.45 11.21", "Ge 10.62 6.44 10.90", "Ge 0.70 10.53 10.90", "Ge 9.85 9.73 10.10", "Ge 1.47 7.24 10.10", "Ge 7.24 7.09 10.05", "Ge 4.07 9.88 10.05", "Ge 4.30 4.18 10.01", "Ge 7.01 1.47 10.01", "Ge 9.85 4.31 9.99", "Ge 1.47 1.34 9.99", "Ge 5.66 8.48 8.75", "Ge 2.81 5.67 8.72", "Ge 8.50 11.30 8.72", "Ge 0.00 2.83 8.67", "Ge 11.31 8.49 8.50", "Ge 5.66 2.83 8.47", "Ge 8.46 5.68 8.45", "Ge 2.85 11.28 8.45"]}, "second_code": {"method": "r²SCAN+rVV10 single points on the same structures, in our DFT code and in VASP (600 eV), in eV. Both use one k-point, so they compare the codes and aren't converged values.", "1/2 Br₂(g) → Br(surface)": {"our DFT code": -2.02, "VASP": -2.02}, "taking off GeBr₂(g)": {"our DFT code": 4.17, "VASP": 4.18}}, "run_times": ["r²SCAN+rVV10 relaxation of the starting surface in our DFT code, with other functionals' single points (72 atoms): 644 s on 16 vCPUs (AMD EPYC).", "r²SCAN+rVV10 relaxations of a gas in our DFT code, with other functionals' single points, 7 runs (1 to 3 atoms): 29 to 864 s each on 8 vCPUs (AMD EPYC, Intel Xeon).", "r²SCAN+rVV10 relaxations with the treatment undone, in our DFT code (72 atoms): 275 s on 16 vCPUs (Intel Xeon Platinum 8488C).", "r²SCAN+rVV10 relaxations of the surfaces that products leave behind, in our DFT code, with other functionals' single points, 2 runs (71 to 74 atoms): 2,861 to 6,975 s each on 16 vCPUs (AMD EPYC).", "HSE06 single points in our DFT code, from r²SCAN+rVV10's states (71 atoms): 132 s on one H200.", "basin hopping on the learned potentials PET-MAD-XS and PET-MAD-S (1.6), 2 runs (76 atoms): 438 to 819 s each on 16 vCPUs (AMD EPYC, Intel Xeon).", "r²SCAN+rVV10 relaxations of a coverage's candidates in our DFT code, with other functionals' single points (76 atoms): 4,700 s on 16 vCPUs (Intel Xeon).", "relaxations with a learned potential, and not DFT, 3 runs (76 atoms): 1 s each on one shared H100.", "HSE06 single points in our DFT code, from r²SCAN+rVV10's states (74 atoms): 6,982 s on 32 vCPUs (Intel Xeon).", "a look for atoms to remove, on the learned potential PET-MAD-S (1.6): 37 s on 16 vCPUs (Intel Xeon).", "single point with r²SCAN+rVV10 in our DFT code, 3 runs (72 to 76 atoms): 125 to 146 s each on 16 vCPUs (AMD EPYC, Intel Xeon)."]}